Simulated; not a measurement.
{"formula": "MgFeV(P2O7)2", "space_group": "P1", "property": "magnetic ground state among collinear orders", "method": {"name": "r²SCAN+U (U = 2.5 eV on Fe and 1 eV on V)", "program": "dft", "known_error": "On oxides and halides with a U in our tests, it told rightly whether a magnet has a net moment or is an antiferromagnet in 158 of 184, missed measured ordered moments by 0.3 μB on average, and gave an order to 10 of 11 that really have none. Its competing phases and elements may have used any of our builds. Put on one zero, their energies agreed within 0.13 meV per atom in nine of ten, but about one magnetic run in fifty ended in another state."}, "notes": ["The moments are spins alone, and a site's is that within a sphere whose radius is about 0.4 of its atom's shortest bond.", "A label such as O2 counts that element's sites, in the structure's order.", "In our tests on oxides, the gap in r²SCAN with a U missed measured ones by 0.5 eV on average, and was about as often too wide as too narrow."], "caution": "Some of these results are doubtful; see the notes after them.", "values": {"magnetic_order": "antiferromagnetic", "kind_of_order_is_decided_in_this_method": true, "net_moment_μB_per_formula_unit": 0.0, "site_moments_μB": {"Fe": [4.04, -4.04], "V": [1.52, -1.52], "O2": [0.07, -0.07], "O5": [0.08, -0.08], "O6": [0.04, -0.04], "O8": [0.08, -0.08], "O11": [0.04, -0.04], "O13": [0.07, -0.07]}, "list_of_orders": [{"order": "the ground state's order (spins opposed in all of the Fe–Fe pairs at 4.85 Å, all of the Fe–V pairs at 4.94 Å, all at 5.06 Å and all at 5.33 Å)", "energy_meV_per_magnetic_atom": -1.1}, {"order": "spins opposed in all of the Fe–Fe pairs at 4.85 Å, all of the Fe–V pairs at 4.94 Å, all at 5.06 Å and none at 5.33 Å", "energy_meV_per_magnetic_atom": -1.0}, {"order": "spins opposed in all of the Fe–Fe pairs at 4.85 Å, none of the Fe–V pairs at 4.94 Å, all at 5.06 Å and all at 5.33 Å", "energy_meV_per_magnetic_atom": -0.7}, {"order": "parallel spins", "energy_meV_per_magnetic_atom": 0}, {"order": "Fe opposed to V (spins opposed in none of the Fe–Fe pairs at 4.85 Å, all of the Fe–V pairs at 4.94 Å, all at 5.06 Å and all at 5.33 Å)", "energy_meV_per_magnetic_atom": 0.1}]}, "structure": {"cell": {"a": 4.849, "b": 6.981, "c": 8.017, "alpha": 91.5, "beta": 90.49, "gamma": 112.46}, "sites": [["Mg", "1a", -0.1758, -0.0242, 0.0025], ["Fe", "1a", 0.5921, 0.9026, 0.4], ["V", "1a", 0.1623, 0.4607, 0.8789], ["P", "1a", -0.0253, 0.654, 0.2114], ["P", "1a", 0.2035, 0.1151, 0.6076], ["P", "1a", 0.5525, 0.2412, 0.0983], ["P", "1a", 0.7931, 0.7078, 0.7095], ["O", "1a", 0.1275, 0.6504, 0.0474], ["O", "1a", 0.1827, 0.6914, 0.3583], ["O", "1a", 0.2898, 0.3178, 0.7048], ["O", "1a", 0.2508, 0.2448, 0.0472], ["O", "1a", 0.467, 0.0583, 0.5681], ["O", "1a", 0.5314, 0.0464, 0.1869], ["O", "1a", 0.592, 0.6909, 0.861], ["O", "1a", 0.6475, 0.6966, 0.5419], ["O", "1a", 0.7135, 0.4284, 0.2262], ["O", "1a", 0.7459, 0.2461, 0.946], ["O", "1a", 0.8148, 0.8045, 0.2011], ["O", "1a", 0.9826, 0.581, 0.7164], ["O", "1a", 1.0033, 0.0952, 0.458], ["O", "1a", 1.0117, 0.951, 0.7489]], "relaxed_in": "r²SCAN+U (U = 2.5 eV on Fe and 1 eV on V)", "starting_structure": "a calculated one from the Alexandria database"}, "ground_state": {"method": "r²SCAN+U", "program": "dft", "energy_above_hull_meV_per_atom": 37}, "notes_on_the_results": {"notes": ["By their coarse meshes of k-points, the list's energies can be several meV off.", "The crystal's relaxation moved far from the starting structure.", "Spins are opposed in all of the Fe–Fe pairs at 4.85 Å and in all of the V–V pairs at 4.85 Å. The spins form alternating (110) layers, 3.2 Å apart.", "This is the lowest state found from 17 collinear starts. The list's distances and energies, per Fe or V atom, are from rougher runs with fewer k-points, on the structure relaxed from parallel spins. With the full k-points, and relaxed only where that promised a gain, this state lies 1.1 meV per Fe or V atom below parallel spins. Relaxing this order promised next to no gain, so its structure is the one to which the parallel start relaxed. The list leaves out further states, from −0.6 up.", "The electrons with a U may settle in several states, and this is the lowest that a search found in this cell."]}}